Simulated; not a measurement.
{"formula": "C15H13ClN2S", "space_group": "P-1", "property": "Bader charges", "method": {"name": "r²SCAN+rVV10, with Bader's analysis of the density", "program": "our DFT code", "known_error": "In our tests on over 100 crystals, our DFT code's and VASP's mean charges of an element differed by 0.01 e in the median, and by about 0.3 e at most, in perchlorates, where our DFT code's match a calculation with all the electrons."}, "notes": ["Sites are numbered by element in the order of the structure's list, and are given only where an element's atoms differ by 0.05 e or more.", "A Bader charge is not an oxidation state: in a salt it's usually smaller, and in an alloy it also counts how the atoms share the space.", "Our own script averages the atoms' charges, and gives any maximum of the density on a bond between two like atoms of a non-metal or metalloid to those atoms.", "The remaining notes are on the crystal's structure and ground state.", "In a crystal of molecules, the gap in r²SCAN+rVV10 was typically 35 to 45% narrower than by G₀W₀ in our tests."], "values": {"mean_charges_e": {"C": 0.12, "H": 0.07, "N": -1.3, "S": 0.13, "Cl": -0.27}, "charges_of_unlike_sites_e": {"C1": -0.15, "C2": 0.01, "C3": 0.51, "C4": -0.03, "C5": 0.18, "C6": -0.02, "C7": -0.01, "C8": -0.01, "C9": 0.94, "C10": 0.0, "C11": 0.01, "C12": -0.03, "C13": 0.39, "C14": 0.05, "C15": 0.0, "H1": 0.07, "H2": 0.06, "H3": 0.08, "H4": 0.05, "H5": 0.07, "H6": 0.04, "H7": 0.12, "H8": 0.03, "H9": 0.06, "H10": 0.1, "H11": 0.02, "H12": 0.08, "H13": 0.09, "N1": -1.24, "N2": -1.36}, "mean_basin_volumes_Å3": {"C": 10.1, "H": 6.2, "N": 13.1, "S": 27.1, "Cl": 31.2}}, "structure": {"cell": {"a": 8.701, "b": 9.034, "c": 9.812, "alpha": 64.98, "beta": 69.22, "gamma": 82.34}, "sites": [["C", "2i", 0.0079, 0.1342, 0.246], ["C", "2i", 0.077, 0.657, 0.1069], ["C", "2i", 0.0859, 0.4214, 0.8105], ["C", "2i", 0.0947, 0.8186, 0.0835], ["C", "2i", 0.1271, 0.586, 0.713], ["C", "2i", 0.2144, 0.5796, 0.0401], ["C", "2i", 0.2445, 0.9022, 0.9967], ["C", "2i", 0.3156, 0.1536, 0.5542], ["C", "2i", 0.3494, 0.4372, 0.7412], ["C", "2i", 0.3649, 0.6619, 0.9519], ["C", "2i", 0.3784, 0.8216, 0.9323], ["C", "2i", 0.3752, 0.455, 0.3786], ["C", "2i", 0.4024, 0.7251, 0.5752], ["C", "2i", 0.4327, 0.2958, 0.4506], ["C", "2i", 0.4816, 0.5867, 0.2846], ["H", "2i", -0.012, 0.8804, 0.1318], ["H", "2i", 0.0543, 0.0149, 0.3068], ["H", "2i", 0.0944, 0.1959, 0.1263], ["H", "2i", 0.1112, 0.8817, 0.7597], ["H", "2i", 0.2033, 0.4558, 0.0532], ["H", "2i", 0.2191, 0.1801, 0.6478], ["H", "2i", 0.2564, 0.0286, 0.9761], ["H", "2i", 0.2566, 0.1281, 0.4847], ["H", "2i", 0.2443, 0.4716, 0.3988], ["H", "2i", 0.3475, 0.8406, 0.5225], ["H", "2i", 0.3784, 0.0445, 0.6111], ["H", "2i", 0.4705, 0.6039, 0.8967], ["H", "2i", 0.4399, 0.7092, 0.2301], ["N", "2i", 0.2222, 0.3316, 0.8261], ["N", "2i", 0.297, 0.5944, 0.6693], ["S", "2i", 0.0142, 0.752, 0.6332], ["Cl", "2i", 0.4312, 0.078, 0.1749]], "relaxed_in": "r²SCAN+rVV10", "starting_structure": "a measured one from the Crystallography Open Database"}, "ground_state": {"method": "r²SCAN+rVV10", "program": "our DFT code", "energy_above_hull_meV_per_atom": 224, "magnetic_order": "none"}, "notes_on_the_results": {"notes": ["The basins leave out 3% of the cell, where the density is under 0.001 electrons per bohr³."]}, "run_times": {"this_property": ["Our DFT code, r²SCAN+rVV10 single point with Bader charges (64 atoms, 64 k-points): 54 s on 16 vCPUs (Intel Xeon)."]}}